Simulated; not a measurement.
{"formula": "HgFeHF6", "space_group": "P1", "property": "altermagnetism and spin splitting", "method": {"name": "r²SCAN+U (U = 2.5 eV on Fe)", "program": "dft", "known_error": "Its classing of a given order agreed with a second analysis for all 137 antiferromagnets in our tests, so it is as sure as the calculated order and structure."}, "notes": ["The values leave out spin–orbit coupling.", "The remaining notes are on the crystal's structure and ground state.", "In our tests on five chlorides and bromides, the gap in r²SCAN with a U was up to 1.5 eV too narrow. We have tested no fluoride, whose gap may be several eV too narrow.", "r²SCAN+U can choose the wrong magnetic order, or give one to a crystal that really has none."], "values": {"is_altermagnet": false, "largest_spin_moment_within_a_sphere_μB": 4.01}, "structure": {"cell": {"a": 4.718, "b": 5.051, "c": 5.189, "alpha": 91.93, "beta": 113.26, "gamma": 91.92}, "sites": [["Hg", "1a", 0, 0, 0], ["Fe", "1a", 0.3388, 0.4671, 0.6517], ["H", "1a", 0.8023, 0.7088, 0.4515], ["F", "1a", -0.0005, 0.2538, 0.636], ["F", "1a", 0.3218, 0.7233, 0.9303], ["F", "1a", 0.3369, 0.2816, 0.3307], ["F", "1a", 0.6224, 0.2735, 0.9354], ["F", "1a", 0.635, 0.7312, 0.5961], ["F", "1a", 0.9711, 0.7007, 0.3694]], "relaxed_in": "r²SCAN+U (U = 2.5 eV on Fe)", "starting_structure": "a calculated one from the Alexandria database"}, "ground_state": {"method": "r²SCAN+U", "program": "dft", "energy_above_hull_meV_per_atom": 68, "magnetic_order": "antiferromagnetic"}, "notes_on_the_results": {"notes": ["In the calculated order, spins are opposed in all of the Fe–Fe pairs at 4.72 Å and in all at 5.05 Å. The real crystal's pattern can be another.", "It isn't an altermagnet, since a translation takes one spin's atoms to the other's, which makes the two spins' bands the same at every k-point. None of the orders that were searched is one."]}}